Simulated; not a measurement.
{"formula": "Ca2Sb2O7", "space_group": "Imma", "property": "point defect", "of": {"defect": "interstitial H"}, "method": {"name": "DD-RSH-CAM supercell at one k-point, with the atoms held where r²SCAN left them after a search in PBEsol, and corrected for its size", "program": "VASP 6.6.1, with our DFT code for the band gap and the permittivities, and pydefect 0.10.1 for the correction", "known_error": "This sort of defect wasn't checked systematically, but donors' levels deeper than 0.1 eV were 0.4 eV from measured ones on average, and anion vacancies' 0.2 eV."}, "notes": ["Charges from +1 to −1 were calculated, in a supercell of 88 atoms whose images lie 10.5 Å apart. There, at one mean-value k-point, away from Γ, VASP relaxed eleven defect structures with PBEsol, and then, with r²SCAN, the best at each charge that the defect held. A relaxation stops, often at its first step in the second functional, once it is predicted to gain under 4 meV more in the first or 8 meV in the second, and that gain is counted. One that runs out of steps may have up to 50 meV left. The size correction (after Kumagai and Oba) uses a static permittivity of 12 to 21 by axis.", "VASP then ran DD-RSH-CAM on four of the defect's structures and on the perfect cell, with the atoms held. Those are the states that were stable in r²SCAN or might become so, and the hybrid hasn't tested any other charge. The valence-band top is the perfect cell's highest level, moved by r²SCAN's step from its k-point to the true top, and the gap of 5.4 eV is DD-RSH-CAM's by our DFT code. These values leave out spin–orbit coupling, which hardly changes the ground state's gap. DD-RSH-CAM's share of exact exchange falls from 100% at short range to 27% at long range, which is the inverse of the crystal's electronic permittivity, and is half way between at 0.3 Å.", "Only its likeliest places were calculated, so a lower one may have been missed. Only the nearest neighbours are listed, so longer bonds may be left out.", "The remaining notes are on the crystal's structure and ground state.", "The gap in r²SCAN is typically 20 to 30% too narrow, by our tests."], "caution": "Some of these results are doubtful; see the notes after them.", "structure": {"cell": {"a": 7.314, "b": 10.228, "c": 7.479}, "sites": [["Ca", "4a", 0, 0, 0], ["Ca", "4c", 0.25, 0.25, 0.25], ["Sb", "4b", 0, 0, 0.5], ["Sb", "4d", 0.25, 0.25, 0.75], ["O", "4e", 0, 0.25, 0.8472], ["O", "8h", 0, 0.0938, 0.2713], ["O", "16j", 0.2086, 0.1182, 0.5634]], "relaxed_in": "r²SCAN", "starting_structure": "a calculated one from the Materials Project"}, "values": {"host_band_gap_eV": 5.43, "stable_charges": [1, 0], "further_charges_may_be_stable": true, "transition_levels": [{"charges": "+1/0", "above_valence_band_eV": 5.41, "below_conduction_band_eV": 0.02, "kind": "shallow donor"}]}, "ground_state": {"method": "r²SCAN", "program": "our DFT code", "energy_above_hull_meV_per_atom": 0, "magnetic_order": "none"}, "notes_on_the_results": {"notes": ["As the Fermi level rises through the gap, the defect's charge goes from +1 to 0. (+1/0) is shallow: no deeper state of its electron was found, and a hydrogen-like model with a calculated band mass of 0.35 free-electron masses binds it by roughly 0.018 eV. No negative state was found to be stable in the gap (but no starting structure put a second electron into the first one's distortion).", "Counting from the valence-band top, the study from r²SCAN's energies, in HSE06's gap of 3.8 eV, has (+1/0) at 3.71 eV. That puts (+1/0) 0.07 eV below HSE06's conduction-band bottom. That study's energy at a charge of 0 isn't plain r²SCAN's, whose self-interaction tends to spread a carrier. The trapped electron's energy is taken from its orbital, as calculated in the same structure without that carrier. Not all of that study's levels are settled.", "At a charge of +1, it has 1 O at 1.01 Å.", "At a charge of 0, DD-RSH-CAM leaves a force of 1.0 eV/Å, net of any in the perfect cell, on an atom of a localised state that misses being stable by 0.21 eV, so that state might gain up to some tenths of an eV by relaxing.", "A shallow level's depth isn't the hybrid's own, since the model takes its mass and permittivity from the study in r²SCAN. In our tests on nine oxides of Zn, Cd or main-group metals, DD-RSH-CAM's gap was always wider than the measured one, by 0.7 eV on average. So this gap may be too wide, and levels may lie nearer one edge or both than is given.", "The remaining notes are on the crystal's structure and ground state.", "Only estimates put some other structures of this formula higher, so one may still be lower. They rest partly on a stored DFT result in our DFT code's r²SCAN+rVV10, shifted by a fit to the scale of our DFT code's r²SCAN, and partly on structures that a learned potential relaxed, and DFT didn't."]}, "run_times": {"this_property": ["Our DFT code, r²SCAN DFPT permittivity and Born charges with their ground state (22 atoms, 45 k-points, further k-points of its own for the field's response): 19 s on 16 vCPUs (AMD EPYC).", "Our DFT code, RPA@r²SCAN dielectric matrix at one q-point with its ground state (22 atoms, 4 k-points, 1,167 empty bands, 150 eV screening cutoff): 28 s on 16 vCPUs (AMD EPYC).", "Our DFT code, DD-RSH-CAM single point (22 atoms, 45 k-points): 91 s on 16 vCPUs (AMD EPYC).", "Our DFT code, DD-RSH-CAM's screened stand-in single point with band energies (22 atoms, 45 k-points, bands at 2 k-points): 2.1 min on 16 vCPUs (AMD EPYC).", "Our DFT code, r²SCAN single point (22 atoms, 45 k-points): 6 s on 4 vCPUs (Intel Xeon 6975P-C).", "Our DFT code, HSE06 single point with band energies (22 atoms, 45 k-points, bands at 2 k-points): 1.9 min on 16 vCPUs (AMD EPYC).", "Our DFT code, r²SCAN single point with band energies (22 atoms, 4×4×4 k-mesh, bands at 4 k-points): 14 s on 4 vCPUs (Intel Xeon 6975P-C).", "Our DFT code, r²SCAN DFPT Γ-point phonons, permittivity and Born charges with their ground state (22 atoms, 45 k-points, further k-points of its own for the field's response): 55 s on 16 vCPUs (AMD EPYC).", "pydefect, finite-size charge corrections, 17 runs: 2 to 4 s each on 4 vCPUs (AMD EPYC), summing to 41 s.", "Its runs, timed or not, include those on the perfect crystal, and the semilocal search for the defect's structures."]}}